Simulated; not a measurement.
{"formula": "CoCO3", "space_group": "R-3c", "property": "infrared spectrum", "method": {"name": "r²SCAN+U (U = 2.3 eV on Co), from the harmonic vibrations at Γ and the Born charges, with those charges from Berry phases, and with the electronic permittivity in HSE06", "program": "dft", "known_error": "In our tests of r²SCAN on 200 measured infrared and Raman lines of 41 crystals, half of the frequencies were within 1.6% and nine in ten within 7%, soft ones worst, but no intensity was compared with a measurement; none of those tests was on a magnet."}, "notes": ["In our tests HSE06's electronic permittivity was 5% below the measured one in MnO, and 7 to 25% below PBEsol+U's in four oxides.", "By symmetry, the optical modes are A1g + 4Eg, seen in Raman spectra alone; 3A2u + 5Eu, seen in infrared spectra alone; and 2A1u + 3A2g, seen in neither.", "The lines are at their harmonic, transverse frequencies. Stability away from Γ wasn't calculated. Intensities are areas, averaged over directions and for a mole of the formula as it's written. A relative one has the largest as 100, and is null where symmetry forbids the line. Brackets give the direction of the field that is absorbed. Only the main shares of the kinetic energy are given.", "The remaining notes are on the crystal's structure and ground state.", "In our tests on oxides, the gap in r²SCAN with a U missed measured ones by 0.5 eV on average, and was about as often too wide as too narrow.", "r²SCAN+U can choose the wrong magnetic order, or give one to a crystal that really has none."], "values": {"infrared_active_lines": 8, "strongest_line_cm-1": 1405, "its_intensity_km_per_mol": 3188, "total_intensity_km_per_mol": 3964, "highest_polar_longitudinal_frequency_cm-1": 1574, "lines": [{"frequency_cm-1": 177, "symmetry": "A2u (∥ c)", "relative_intensity": 4, "raman_active": false, "kinetic_energy": "O 52%, Co 41%"}, {"frequency_cm-1": 205, "symmetry": "Eu (⊥ c)", "relative_intensity": 0, "raman_active": false, "kinetic_energy": "Co 52%, O 46%"}, {"frequency_cm-1": 216, "symmetry": "Eg", "relative_intensity": null, "raman_active": true, "kinetic_energy": "O 82%, C 18%", "motion": "shifts CO₃ groups"}, {"frequency_cm-1": 226, "symmetry": "Eu (⊥ c)", "relative_intensity": 2, "raman_active": false, "kinetic_energy": "Co 62%, O 38%"}, {"frequency_cm-1": 234, "symmetry": "A1u", "relative_intensity": null, "raman_active": false, "kinetic_energy": "Co 100%"}, {"frequency_cm-1": 306, "symmetry": "A2g", "relative_intensity": null, "raman_active": false, "kinetic_energy": "O 89%", "motion": "shifts CO₃ groups"}, {"frequency_cm-1": 318, "symmetry": "Eg", "relative_intensity": null, "raman_active": true, "kinetic_energy": "O 99%", "motion": "turns CO₃ groups"}, {"frequency_cm-1": 327, "symmetry": "Eu (⊥ c)", "relative_intensity": 12, "raman_active": false, "kinetic_energy": "O 57%, Co 36%", "motion": "stretches Co–O"}, {"frequency_cm-1": 372, "symmetry": "A2u (∥ c)", "relative_intensity": 2, "raman_active": false, "kinetic_energy": "O 86%", "motion": "turns CO₃ groups"}, {"frequency_cm-1": 411, "symmetry": "A2g", "relative_intensity": null, "raman_active": false, "kinetic_energy": "O 86%", "motion": "turns CO₃ groups"}, {"frequency_cm-1": 726, "symmetry": "Eg", "relative_intensity": null, "raman_active": true, "kinetic_energy": "O 94%", "motion": "bends CO₃ groups"}, {"frequency_cm-1": 743, "symmetry": "Eu (⊥ c)", "relative_intensity": 1, "raman_active": false, "kinetic_energy": "O 93%", "motion": "bends CO₃ groups"}, {"frequency_cm-1": 852, "symmetry": "A2u (∥ c)", "relative_intensity": 3, "raman_active": false, "kinetic_energy": "C 78%, O 22%", "motion": "bends CO₃ groups"}, {"frequency_cm-1": 857, "symmetry": "A2g", "relative_intensity": null, "raman_active": false, "kinetic_energy": "C 75%, O 25%", "motion": "bends CO₃ groups"}, {"frequency_cm-1": 1094, "symmetry": "A1g", "relative_intensity": null, "raman_active": true, "kinetic_energy": "O 100%", "motion": "stretches C–O symmetrically"}, {"frequency_cm-1": 1098, "symmetry": "A1u", "relative_intensity": null, "raman_active": false, "kinetic_energy": "O 100%", "motion": "stretches C–O symmetrically"}, {"frequency_cm-1": 1405, "symmetry": "Eu (⊥ c)", "relative_intensity": 100, "raman_active": false, "kinetic_energy": "C 74%, O 26%", "motion": "stretches C–O antisymmetrically"}, {"frequency_cm-1": 1411, "symmetry": "Eg", "relative_intensity": null, "raman_active": true, "kinetic_energy": "C 76%, O 24%", "motion": "stretches C–O antisymmetrically"}]}, "structure": {"cell": {"a": 4.673, "c": 14.862}, "sites": [["Co", "6b", 0, 0, 0], ["C", "6a", 0, 0, 0.25], ["O", "18e", 0.275, 0, 0.25]], "relaxed_in": "r²SCAN+U (U = 2.3 eV on Co)", "starting_structure": "a measured one from the Crystallography Open Database"}, "ground_state": {"method": "r²SCAN+U", "program": "dft", "energy_above_hull_meV_per_atom": 0, "magnetic_order": "antiferromagnetic"}, "notes_on_the_results": {"notes": ["Only a few kinds of bond are examined in naming a mode's motion, so it may also stretch others. The measured lines, matched by symmetry and order, are as quoted by Zhuravlev and Atuchin (PMC7698329).", "The Born charges, as means over directions and each element's atoms, are 2.39 for Co, 2.42 for C and −1.60 for O. A line's dipole needn't follow from the mean Born charges, since their principal values run from 0.40 to 3.43 for C and from −2.66 to −0.76 for O."]}, "run_times": {"this_property": ["r²SCAN+U finite-difference Γ-point phonons with their ground state (10 atoms, 100 k-points, spin-polarised): 4.2 min on 16 vCPUs (AMD EPYC).", "r²SCAN+U single point with Berry-phase polarisation, 6 runs (10 atoms, 5×5×5 k-mesh, spin-polarised): 22 to 87 s each on 4 vCPUs (AMD EPYC), summing to 7.0 min.", "HSE06 single point (10 atoms, 25 k-points, spin-polarised): 28 s on 16 vCPUs (AMD EPYC).", "HSE06 DFPT permittivity and Born charges with their ground state (10 atoms, 25 k-points, 72-point k-mesh for the field's response in a reduced basis, 256-point k-mesh for the sum of the electric susceptibility, 3×3×3 k-mesh for the exact exchange in that response, spin-polarised): 15 min on 32 vCPUs (AMD EPYC).", "Together these used 9.9 vCPU-hours."]}}